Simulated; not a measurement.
{"formula": "BP", "space_group": "P6_3mc", "property": "Seebeck coefficient against doping and temperature", "of": {"carriers": "electrons"}, "method": {"name": "Boltzmann equation at a constant relaxation time, on HSE06's bands with spin–orbit coupling, as our own script fitted them to its levels and r²SCAN's", "program": "The DFT code and BoltzTraP2 26.3.1"}, "notes": ["BoltzTraP2 interpolated the bands from 253 k-points that symmetry leaves distinct, and misses further points near the edges by about 1 meV.", "Each mass is that of one parabolic band with as many electrons and the same conductivity or Seebeck coefficient.", "The values without an axis are for grains of all orientations side by side.", "While one sign of carrier conducts, the coefficient depends on how the relaxation time changes with energy, and not on its length. The second set of values has scattering in proportion to the density of states, which in doped crystals missed measurements by more, nearly always falling short, and sometimes had the wrong sign.", "Doping only moves the Fermi level in the static crystal's bands, which is crude at 10²¹ per cm³. Phonon drag and polarons are left out, and whether the crystal can be so doped or so heated isn't calculated.", "The remaining notes are on the crystal's structure and ground state.", "A real form can lie above another if it is made at high pressure or temperature. DFT can also misrank two forms, as r²SCAN puts rutile above anatase, and hcp Co above bcc.", "The gap in r²SCAN is typically 20 to 30% too narrow, by our tests."], "caution": "Some of these results are doubtful; see the notes after them.", "structure": {"cell": {"a": 3.191, "c": 5.295}, "sites": [["B", "2b", "1/3", "2/3", 0], ["P", "2b", "1/3", "2/3", 0.3742]], "relaxed_in": "r²SCAN", "starting_structure": "a calculated one from the Materials Project"}, "values": {"net_doping_per_cm3": [1e+18, 1e+19, 1e+20, 1e+21], "seebeck_coefficient_microvolt_per_K": {"300 K": [-416, -224, -86, -43], "600 K": [-533, -339, -179, -83], "900 K": [-624, -428, -251, -118]}, "seebeck_coefficient_with_scattering_by_density_of_states_microvolt_per_K": {"300 K": [-366, -180, -36, -23], "600 K": [-453, -258, -84, -41], "900 K": [-513, -316, -136, -56]}, "seebeck_coefficient_by_axis_microvolt_per_K": {"a": {"300 K": [-416, -225, -93, -47], "600 K": [-547, -354, -199, -90], "900 K": [-647, -452, -272, -126]}, "c": {"300 K": [-415, -223, -77, -32], "600 K": [-514, -319, -150, -62], "900 K": [-586, -390, -210, -92]}}, "conductivity_over_relaxation_time_1e18_per_ohm_m_s": {"300 K": [0.085, 0.85, 8.4, 85], "600 K": [0.085, 0.85, 8.4, 84], "900 K": [0.084, 0.84, 8.4, 83]}, "conductivity_over_relaxation_time_by_axis_1e18_per_ohm_m_s": {"a": {"300 K": [0.069, 0.69, 6.9, 95], "600 K": [0.072, 0.72, 7.6, 95], "900 K": [0.078, 0.79, 8.2, 95]}, "c": {"300 K": [0.12, 1.2, 11, 64], "600 K": [0.11, 1.1, 10, 63], "900 K": [0.096, 0.96, 8.9, 60]}}, "undoped_seebeck_coefficient_microvolt_per_K": {"900 K": -184}, "undoped_seebeck_coefficient_with_scattering_by_density_of_states_microvolt_per_K": {"900 K": -133}, "undoped_seebeck_coefficient_by_axis_microvolt_per_K": {"a": {"900 K": -79}, "c": {"900 K": -398}}, "undoped_conductivity_over_relaxation_time_1e18_per_ohm_m_s": {"900 K": 0.00017}, "undoped_conductivity_over_relaxation_time_by_axis_1e18_per_ohm_m_s": {"a": {"900 K": 0.00018}, "c": {"900 K": 0.00017}}, "undoped_carriers_of_each_sign_per_cm3": {"900 K": 1200000000000000.0}, "fermi_level_above_the_conduction_band_bottom_eV": {"300 K": [-0.06, 0.01, 0.14, 0.39], "600 K": [-0.18, -0.05, 0.11, 0.38], "900 K": [-0.33, -0.14, 0.06, 0.36]}, "conductivity_mass_in_electron_masses": {"300 K": [0.33, 0.33, 0.34, 0.33], "600 K": [0.33, 0.33, 0.33, 0.34], "900 K": [0.33, 0.33, 0.33, 0.34]}, "seebeck_mass_in_electron_masses": {"300 K": [0.55, 0.55, 0.65, 1.4], "600 K": [0.68, 0.69, 0.86, 1.5], "900 K": [0.92, 0.93, 1.1, 1.5]}, "highest_power_factor_over_relaxation_time_1e10_W_per_m_K2_s": {"300 K": 16, "600 K": 58, "900 K": 120}, "doping_at_that_power_factor_per_cm3": {"300 K": 6e+20, "600 K": 1e+21, "900 K": 1e+21}, "seebeck_coefficient_at_that_power_factor_microvolt_per_K": {"300 K": -57, "600 K": -83, "900 K": -118}, "with_a_coefficient_of_at_least_100_microvolt_per_K": {"highest_power_factor_over_relaxation_time_1e10_W_per_m_K2_s": {"300 K": 5.5, "600 K": 56}, "doping_at_that_power_factor_per_cm3": {"300 K": 7e+19, "600 K": 7e+20}, "seebeck_coefficient_at_that_power_factor_microvolt_per_K": {"300 K": -100, "600 K": -101}}, "gap_of_these_bands_eV": 1.69}, "ground_state": {"method": "r²SCAN", "program": "dft", "energy_above_hull_meV_per_atom": 14, "magnetic_order": "none"}, "notes_on_the_results": {"notes": ["The bands are r²SCAN's, corrected by a fit to HSE06's own levels at 72 k-points. Near the edges the fit misses a point that is left out of it by about 1 meV, on average.", "The bands have a gap of 1.69 eV, against a gap of 1.18 eV in r²SCAN with spin–orbit coupling.", "Within 0.3 eV of their bottom, the conduction bands have minima at K (2 valleys) and at M (3 valleys, 0.20 eV higher). Valleys with a barrier of under 15 meV between them count as one.", "The undoped values hang on the gap, and the coefficient above all on the assumption that electrons and holes have the same relaxation time. At 900 K they hold only for a perfect crystal, since a real one's defects can outnumber so few carriers. At 900 K the coefficient can be tens of μV/K off, since the sums count no state over 18 kT from the Fermi level. At 300 and 600 K the gap is too wide for the sums to give them.", "The highest power factor is sought among the dopings of 10¹⁷ to 10²¹ per cm³ that give the coefficient the carriers' own sign, and leave the Fermi level within 0.5 eV of the gap. At 600 and 900 K it is still rising at one of those limits. At 300 and 600 K its coefficient is under 100 μV/K in size, so the carriers' own conduction of heat would leave a poor thermoelectric.", "The remaining notes are on the crystal's structure and ground state.", "The crystal lies 14 meV per atom above another structure of this formula, a measured one (COD 9008835) in space group F-43m."], "on_the_method": {"known_error": "In our only tests with gaps over 1 eV in r²SCAN, on three oxides and TiCoSb, whose gaps reach 2.2 eV, it fell short of all 14 measured coefficients, typically by a third."}}, "run_times": {"this_property": ["r²SCAN+SOC single point with band energies, 4 runs (4 atoms, 245 k-points): from 7 s (bands at 24 k-points) to 15 s (bands at 130 k-points) on 4 vCPUs, summing to 45 s.", "Gaussian-process model of a hybrid's correction to the bands, 3 runs: 1 to 2 s each on 4 vCPUs (AMD EPYC), summing to 4 s.", "HSE06+SOC single point with band energies, 2 runs (4 atoms, 196 k-points, light settings): 18 s (bands at 20 k-points) and 25 s (bands at 28 k-points) on 16 vCPUs (AMD EPYC).", "BoltzTraP2, band interpolation and Boltzmann transport (4 atoms, 8 bands, 253 irreducible k-points): 9 s on 4 vCPUs (AMD EPYC).", "BoltzTraP2, band interpolation and search for valleys (4 atoms, 8 bands, 253 irreducible k-points): 5 s on 4 vCPUs (AMD EPYC).", "Together these used 16 vCPU-minutes."]}}